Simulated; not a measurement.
{"formula": "C8H9BO5", "space_group": "P-1", "property": "orbital make-up of the electronic states", "method": {"name": "r²SCAN+rVV10, with Löwdin's projections of the states", "program": "our DFT code", "known_error": "In our tests on 61 crystals, our DFT code and VASP agreed within 0.05 eV on a centre and 1 point on a share nine times in ten, but another choice of orbitals often changes a share by 10 to 60% of itself, and typically moves a centre by 0.1 eV, or by 0.3 for an early metal's d and 0.7 for a metal's p."}, "notes": ["Our DFT code projects the states on free atoms' orbitals, made orthogonal by Löwdin's method, and our own script averages over energy, so counts and shares are approximate.", "A shell's centre is the mean energy of the middle 80% of its filled states, over all its element's atoms, and its marks are the means around their 10% and 90% points. Its count includes its share of the bonds, so a formally empty shell has one too.", "Energies are from the valence-band top, and states are counted down to −12 eV. A shell may have gaps between its marks, so its centre is a mean and needn't be a level. Weight in a distant band can pull a mark far out, and the centre too.", "The shares of the highest filled and the lowest empty state are means over any states that are degenerate with them. Those within 0.3 eV can differ, since a flatter band nearby can outweigh that state.", "The rest of the states lies in shells that aren't named, such as most elements' outer s, or in no orbital, as between the atoms.", "The remaining notes are on the crystal's structure and ground state.", "In a crystal of molecules, the gap in r²SCAN+rVV10 was typically 35 to 45% narrower than by G₀W₀ in our tests."], "caution": "Some of these results are doubtful; see the notes after them.", "structure": {"cell": {"a": 4.736, "b": 7.699, "c": 11.956, "alpha": 78.89, "beta": 77.89, "gamma": 76.73}, "sites": [["C", "2i", 0.0698, 0.1325, 0.3411], ["C", "2i", 0.0916, 0.9967, 0.8007], ["C", "2i", 0.1045, 0.8514, 0.743], ["C", "2i", 0.0991, 0.84, 0.2287], ["C", "2i", 0.1652, 0.5731, 0.8655], ["C", "2i", 0.2582, 0.9672, 0.3669], ["C", "2i", 0.268, 0.9937, 0.8897], ["C", "2i", 0.2725, 0.8216, 0.3116], ["H", "2i", 0.0429, 0.4503, 0.1489], ["H", "2i", 0.1056, 0.7284, 0.1847], ["H", "2i", 0.1271, 0.6344, 0.9437], ["H", "2i", 0.2421, 0.3822, 0.5118], ["H", "2i", 0.3149, 0.5836, 0.6325], ["H", "2i", 0.323, 0.4459, 0.8734], ["H", "2i", 0.3955, 0.9521, 0.4315], ["H", "2i", 0.4198, 0.6948, 0.3332], ["H", "2i", 0.4272, 0.1364, 0.0271], ["B", "2i", 0.0591, 0.2913, 0.4078], ["O", "2i", 0.1735, 0.5635, 0.5902], ["O", "2i", 0.2334, 0.1275, 0.9382], ["O", "2i", 0.2797, 0.2844, 0.4655], ["O", "2i", 0.2902, 0.6883, 0.7674], ["O", "2i", 0.4599, 0.846, 0.9139]], "relaxed_in": "r²SCAN+rVV10", "starting_structure": "a measured one from the Crystallography Open Database"}, "values": {"filled_shells": {"C 2p": {"electrons_per_atom": 2.7, "centre_eV": -4.46, "lower_mark_eV": -9.0, "upper_mark_eV": -0.5}, "H 1s": {"electrons_per_atom": 0.6, "centre_eV": -5.64, "lower_mark_eV": -10.2, "upper_mark_eV": -2.3}, "B 2p": {"electrons_per_atom": 1.3, "centre_eV": -4.69, "lower_mark_eV": -8.2, "upper_mark_eV": -2.2}, "O 2p": {"electrons_per_atom": 4.7, "centre_eV": -3.96, "lower_mark_eV": -8.1, "upper_mark_eV": -1.0}}, "shares_within_0.3_eV_of_the_valence_band_top_percent": {"C 2p": 81, "O 2p": 16, "H 1s": 1, "the rest": 2}, "shares_within_0.3_eV_of_the_conduction_band_bottom_percent": {"C 2p": 77, "O 2p": 16, "B 2p": 2, "H 1s": 1, "the rest": 5}, "shares_of_the_highest_filled_state_percent": {"C 2p": 89, "O 2p": 9, "the rest": 1}, "shares_of_the_lowest_empty_state_percent": {"C 2p": 79, "O 2p": 13, "B 2p": 3, "the rest": 4}}, "ground_state": {"method": "r²SCAN+rVV10", "program": "our DFT code", "energy_above_hull_meV_per_atom": 217, "magnetic_order": "none"}, "notes_on_the_results": {"notes": ["What a shell has below the lowest energy that is counted, as in the 2s bands of N, O and F, is left out, so its count can be short. That limit may run through a band here, so the marks and centres of H 1s may depend on it."]}, "run_times": {"this_property": ["Our DFT code, r²SCAN+rVV10 single point with density of states (46 atoms, 72 k-points, 520-point k-mesh for the density of states): 94 s on 16 vCPUs (AMD EPYC)."]}}